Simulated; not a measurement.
{"formula": "Na3LiMo2O8·6H2O", "space_group": "R3c", "property": "band gap under pressure", "method": {"name": "r²SCAN, from cells of slightly less and more volume with the shape and atoms relaxed, at 0 K", "program": "dft", "known_error": "In our tests of r²SCAN on nine mostly stiff crystals without moments, the gap's dE/d ln V was on average 1.0 eV from the measured one and its dE/dP 7 meV per GPa, though a soft crystal's error per GPa can be many times that."}, "notes": ["The remaining notes are on the crystal's structure and ground state.", "In a wide-gap oxide of Ti, V, Nb, Ta, Mo or W, the gap in r²SCAN is typically 0 to 15% below the measured edge of absorption, by our tests."], "caution": "Some of these results are doubtful; see the notes after them.", "structure": {"cell": {"a": 8.668, "c": 30.86}, "sites": [["Na", "18b", 0.0369, 0.2599, 0], ["Li", "6a", 0, 0, 0.2642], ["Mo", "6a", 0, 0, 0.1467], ["Mo", "6a", 0, 0, 0.3988], ["O", "6a", 0, 0, 0.2029], ["O", "6a", 0, 0, 0.4559], ["O", "18b", 0.068, 0.2186, 0.3802], ["O", "18b", 0.1147, 0.414, 0.2055], ["O", "18b", 0.148, 0.4349, 0.4508], ["O", "18b", 0.1595, 0.4592, 0.2936], ["H", "18b", -0.0271, 0.4171, 0.0912], ["H", "18b", -0.0101, 0.3409, 0.5371], ["H", "18b", 0.0489, 0.4551, 0.4574], ["H", "18b", 0.1342, 0.4326, 0.2369]], "relaxed_in": "r²SCAN", "starting_structure": "a measured one from the Crystallography Open Database"}, "values": {"gap_slope_with_pressure_meV_per_GPa": -4.4, "gap_slope_with_log_volume_eV": 0.14, "least_direct_gap_slope_with_log_volume_eV": 0.23, "hydrostatic_bulk_modulus_GPa": 31.3}, "ground_state": {"method": "r²SCAN", "program": "dft", "energy_above_hull_meV_per_atom": 1, "band_gap_eV": 5.13, "magnetic_order": "none"}, "notes_on_the_results": {"notes": ["With 2% less and more volume (steps of 0.02 in ln V), and the shape and atoms relaxed, the pressure changes by +0.66 and −0.59 GPa, which is a bulk modulus of 31.3 GPa. Each 1% of volume changes a by 0.34% and c by 0.33%.", "The r²SCAN gap changes by −4 meV when squeezed and by +2 meV when stretched, so dE/d ln V is 0.14 eV and dE/dP is −4.4 meV per GPa.", "The least direct gap changes by −6 meV when squeezed and by +4 meV when stretched, so its dE/d ln V is 0.23 eV and its dE/dP is −7.5 meV per GPa.", "A slope of under 1 eV in the volume is within the method's error, so even its sign is unsure."]}, "run_times": {"this_property": ["r²SCAN relaxation in a fixed cell, 5 runs (64 atoms, 108 k-points): from 41 s (2 steps) to 74 s (6 steps) on 16 vCPUs (AMD EPYC), summing to 4.5 min.", "r²SCAN single point with band energies, 3 runs (64 atoms, 16 k-points, bands at 16 k-points): 12 to 13 s each on 16 vCPUs (AMD EPYC), summing to 38 s.", "Together these used 82 vCPU-minutes."]}}